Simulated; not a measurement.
{"formula": "SrCaCrF7", "space_group": "Pnma", "property": "surface energy and band edges", "of": {"face": "(0 1 0)", "termination": "F, with F at 0.09 Å and SrCaCrF3 at 1.35 Å beneath it as cut"}, "method": {"name": "r²SCAN+U (U = 1 eV on Cr) on a slab, with HSE06 for the band edges that are marked so", "program": "dft", "known_error": "Magnets with a gap are untested, and on ten faces of other crystals ionisation energies were on average 0.8 eV too low in r²SCAN and 0.4 eV off in HSE06, and up to 1.7 and 1.1 too low. No slab in those tests had a U."}, "notes": ["The slab was started in the crystal's magnetic order, and no other was tried at the face.", "The band edges are the crystal's own, and leave out the face's states in the gap.", "The moments are sizes, for each element's outermost atoms, however deep those lie. Each is within a sphere whose radius is about 0.4 of its atom's shortest bond, so a change in that bond at the face changes the value by that alone.", "The cut breaks 5.1 Ca–F (2.38 Å) and 5.1 Sr–F (2.43 Å) bonds per nm², for the two new faces together.", "With a U, the d or f electrons at a face may have several states, and no other was sought.", "The slab is bare and stoichiometric. A learned potential (PET-OMat) chose its cut and starting positions, from which r²SCAN+U relaxed it, with its middle held. A reconstruction may have been missed.", "The remaining notes are on the crystal's structure and ground state.", "In our tests on five chlorides and bromides, the gap in r²SCAN with a U was up to 1.5 eV too narrow. We have tested no fluoride, whose gap may be several eV too narrow.", "r²SCAN+U can choose the wrong magnetic order, or give one to a crystal that really has none."], "caution": "The crystal's structure or ground state is in some doubt; see the notes after the results.", "structure": {"cell": {"a": 7.936, "b": 7.298, "c": 9.847}, "sites": [["Sr", "4c", 0.1967, 0.25, 0.1087], ["Ca", "4c", 0.3791, 0.25, 0.7562], ["Cr", "4c", 0.1833, 0.25, 0.4445], ["F", "4c", 0.1237, 0.25, 0.8606], ["F", "4c", 0.3927, 0.25, 0.3554], ["F", "4c", 0.4625, 0.25, 0.9769], ["F", "8d", 0.1152, 0.065, 0.3172], ["F", "8d", 0.2396, 0.5769, 0.0775]], "relaxed_in": "r²SCAN+U (U = 1 eV on Cr)", "starting_structure": "a calculated one from the Materials Project", "slab": {"atoms": 120, "thickness_A": 21.9, "surface_cell": {"a": 7.94, "b": 9.85, "gamma": 90.0}}}, "values": {"surface_energy_J_per_m2": 0.4, "ionisation_energy_eV": 7.3, "electron_affinity_eV": 3.15, "ionisation_energy_hse06_eV": 8.5, "electron_affinity_hse06_eV": 2.56, "gap_at_face_eV": 3.81, "filled_surface_states_above_valence_top_eV": 0.34, "tensile_surface_stress_averaged_over_directions_N_per_m": 0.7, "outer_atoms_move_out_from_slab_middle_A": {"F": -0.06}, "moment_within_spheres_of_topmost_atoms_μB": {"Cr": 2.38}, "their_moment_within_spheres_in_the_crystal_μB": {"Cr": 2.38}}, "ground_state": {"method": "r²SCAN+U", "program": "dft", "energy_above_hull_meV_per_atom": 1, "magnetic_order": "ferromagnetic", "kind_of_order_is_decided_in_this_method": false}, "notes_on_the_results": {"notes": ["The remaining notes are on the crystal's structure and ground state.", "The magnetic order is undecided, since the lowest states are too close to rank with confidence."]}, "run_times": {"this_property": ["The learned potential PET-OMat, first guess at the structure, which DFT may not use (40 atoms): 10 s on 4 vCPUs (AMD EPYC).", "The learned potential PET-OMat, screening and relaxations of candidate slabs, 4 runs: from 82 s (at most 96 atoms, 1 face) to 14 min (at most 200 atoms, 7 faces) on 16 vCPUs (AMD EPYC), summing to 22 min.", "r²SCAN+U relaxation in a fixed cell, 8 runs (spin-polarised, cell with vacuum): from 83 s (80 atoms, 6 k-points, 6 steps) to 3.4 min (120 atoms, 6 k-points, 7 steps) on 16 vCPUs, summing to 21 min.", "r²SCAN+U single point, 5 runs (spin-polarised): from 52 s (40 atoms, 3×3×3 k-mesh) to 2.3 min (80 atoms, 9 k-points, cell with vacuum) on 4 vCPUs, summing to 7.5 min.", "r²SCAN+U single point, 10 runs (spin-polarised, cell with vacuum): from 44 s (80 atoms, 4 k-points) to 3.8 min (120 atoms, 9 k-points) on 16 vCPUs (Intel Xeon), summing to 18 min.", "r²SCAN+U single point with band energies, 5 runs (spin-polarised): from 28 s (40 atoms, 3×3×3 k-mesh, bands at 1 k-point) to 9.4 min (120 atoms, 9 k-points, bands at 16 k-points, cell with vacuum) on 16 vCPUs (Intel Xeon), summing to 24 min.", "r²SCAN+U single point with band energies (40 atoms, 12 k-points, bands at 1 k-point, spin-polarised): 71 s on 4 vCPUs (Intel Xeon).", "HSE06 single point with band energies (40 atoms, 12 k-points, bands at 5 k-points, spin-polarised): 81 s on 32 vCPUs (Intel Xeon).", "HSE06 single point, 4 runs (80 atoms, 4 k-points, spin-polarised, cell with vacuum): 4.2 to 7.5 min each on 16 vCPUs (Intel Xeon), summing to 26 min.", "Together these used 31 vCPU-hours.", "These runs were for 4 cuts of its faces together."]}}